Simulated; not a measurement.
{"formula": "NaI3O8", "space_group": "P-4", "property": "lattice thermal conductivity", "of": {"temperature_K": 600}, "method": {"name": "the phonons' Boltzmann equation with three-phonon, four-phonon and isotope scattering, and wave-like tunnelling between branches, on forces from r²SCAN", "program": "The DFT code, phono3py 4.13 and FourPhonon 1.3, with our own scripts for the force constants", "known_error": "In our tests near 300 K, some in PBEsol, crystals that were too anharmonic for this method or had imaginary modes came out at 0.3 to 4 times the measured value."}, "notes": ["The crystal is taken as perfectly ordered, and any mixing of its elements on one kind of site, as in a solid solution, would usually lower the conductivity, and greatly if their masses differ widely.", "An element's sites are numbered in the order in which the structure lists them.", "Wavevectors q are in the reciprocal axes of the conventional cell.", "The values leave out spin–orbit coupling.", "The remaining notes are on the crystal's structure and ground state.", "The gap in r²SCAN is typically 20 to 30% too narrow, by our tests."], "caution": "Some of these results are doubtful; see the notes after them.", "structure": {"cell": {"a": 8.15, "c": 5.766}, "sites": [["Na", "1a", 0, 0, 0], ["Na", "1c", 0.5, 0.5, 0], ["I", "2g", 0, 0.5, 0.1059], ["I", "4h", 0.23, 0.2482, 0.613], ["O", "4h", 0.0133, 0.2257, 0.6583], ["O", "4h", 0.0891, 0.7343, 0.1412], ["O", "4h", 0.1675, 0.4472, 0.3017], ["O", "4h", 0.2682, 0.4272, 0.7873]], "relaxed_in": "r²SCAN", "starting_structure": "a calculated one from the Materials Project"}, "values": {"conductivity_W_per_m_K": null}, "ground_state": {"method": "r²SCAN", "program": "dft", "energy_above_hull_meV_per_atom": 0, "magnetic_order": "none"}, "notes_on_the_results": {"notes": ["The conductivity isn't settled, since at 600 K the calculated widths of its phonons are on average 10.3% of their frequencies, and we trust this perturbation theory only up to 8%. The fitted force constants give no imaginary phonon.", "The solution itself came to 0.73 W/(m K), as a mean over directions. That and the figures below may be far off, and count as no values. In our tests, crystals that were too anharmonic mostly came out at 0.4 to 0.9 times their measured conductivities, but CuI at 4 times. The force constants were fitted to the forces in 70 randomly displaced supercells, with Born charges found by perturbation theory with r²SCAN.", "By direction, the solution came to 0.82 W/(m K) in the plane of a and b, and 0.56 along c.", "The heat capacity is 2.41 MJ/(m³ K). In displacements as large as classical thermal motion's, the cubic forces are 22% of the harmonic ones. The strongest bonds set that figure, which says little of a loosely held atom. Over all the modes, most of which carry little heat, the phonons' widths are on average 10.3% of their frequencies. Four-phonon collisions make 27% of the scattering of those that carry the heat.", "Half of the heat is carried by phonons below 31 cm⁻¹, and nine tenths below 218, in a spectrum that reaches 836 and whose widest gap runs from 628 to 709. Half is carried by free paths of over 2.9 nm, in modes that hold 0.93% of the heat capacity. Half is carried by phonons that are faster than 1.4 km/s, and half by those that live longer than 2.2 ps. These medians follow whichever modes still carry the heat, so more scattering can raise them.", "By frequency, in steps of 50 cm⁻¹ from zero, the shares of the heat are 71, 12, 4, 3, 1, 2, 1, 1, 0 and 0%, with 5% above 500. By branch, counted from the lowest at each wavevector, the first 6 carry 22, 26, 21, 3, 2 and 1%, and the other 66 together 24%.", "These are the 8 modes with the largest shares of the heat on this mesh of 225 wavevectors, each with its number of equivalent wavevectors, its frequency, speed and lifetime, and their joint share: branch 2 at q = (1/5, 0, 0), ×4, 16 cm⁻¹, 1.9 km/s, 8.8 ps, 5.4%; branch 2 at q = (1/5, 0, 1/9), ×8, 20 cm⁻¹, 1.8 km/s, 5.5 ps, 4.9%; branch 1 at q = (1/5, 0, 1/9), ×8, 17 cm⁻¹, 1.6 km/s, 7.4 ps, 4.9%; branch 3 at q = (0, 0, 1/9), ×2, 19 cm⁻¹, 2.9 km/s, 9.0 ps, 4.5%; branch 1 at q = (1/5, 0, 0), ×4, 13 cm⁻¹, 1.8 km/s, 6.2 ps, 3.3%; branch 3 at q = (1/5, 0, 1/9), ×8, 27 cm⁻¹, 2.1 km/s, 2.5 ps, 3.1%; branch 2 at q = (1/5, 1/5, 1/9), ×8, 23 cm⁻¹, 1.8 km/s, 3.5 ps, 2.8%; branch 3 at q = (1/5, 0, 0), ×4, 20 cm⁻¹, 1.9 km/s, 4.1 ps, 2.5%. The modes nearest Γ also stand for the longer waves that the mesh misses, so their shares, and those of the lowest frequencies, depend on the mesh. The four-phonon rates are sampled at random, so the lifetime and share of a mode that is scattered mostly that way can be far off.", "It would be 13% higher without four-phonon scattering, the same with one isotope of each element, and the same by relaxation times. Tunnelling between modes gives 69% of it, or 0.50 W/(m K), which is left out of the shares of the heat above. Our own correction for the longest sound waves, which phono3py's mesh samples poorly, gives 5% of the conductivity. In grains of 100 nm, whose walls scatter every phonon, it is 0.72 W/(m K), or 99% as much. That includes 0.50 W/(m K) of tunnelling, which was calculated again with the walls' scattering added to the modes' widths. Of the heat in those grains, tunnelling aside, half is carried below 32 cm⁻¹ and nine tenths below 255, and the lowest three branches carry 68%. With tunnelling, the conductivity within such a grain is 0.80 W/(m K) along a, 0.80 along b and 0.54 along c. Tunnelling isn't calculated again for the mean values without four-phonon scattering and with one isotope of each element, but is held at 0.50 W/(m K).", "By the fitted force constants, the lowest optical mode at Γ is 46 cm⁻¹, with 57% of its kinetic energy on I (40% on I2 and 17% on I1) and 41% on O (17% on O3 and 14% on O4); and the lowest mode of the waves that double the cell, at M, is 22 cm⁻¹, moving the atoms mostly perpendicular to c, with 71% of its kinetic energy on I (37% on I1 and 34% on I2) and 26% on O. Under 40 cm⁻¹ the fit can be off by tens of cm⁻¹, and can hide a weak instability. A mode can be low because its atoms are heavy, so these shares needn't show which atom is held most loosely.", "At 600 K its phonons are strongly damped. Heat then also shifts their frequencies, which is left out, and can change the value by a third or more.", "A separate calculation of its harmonic spectrum, by frozen waves, found no imaginary mode at its own wavevectors."]}, "run_times": {"this_property": ["Drawing of randomly displaced supercells: 4 s on 4 vCPUs (AMD EPYC).", "r²SCAN single point, 74 runs: from 10 s (72 atoms, 4 k-points) to 46 s (120 atoms, 2×2×2 k-mesh) on 16 vCPUs (AMD EPYC), summing to 22 min.", "r²SCAN DFPT permittivity and Born charges with their ground state (24 atoms, 24 k-points, further k-points of its own for the field's response): 26 s on 16 vCPUs (AMD EPYC).", "phono3py and FourPhonon, phonon Boltzmann transport with three-phonon scattering and randomly sampled four-phonon processes, after a fit of force constants to given forces (24 atoms, 225 three-phonon q-points): 5.4 min on 16 vCPUs (AMD EPYC).", "Together these used 7.4 vCPU-hours."]}}